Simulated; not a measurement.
{"formula": "Na4CdH6", "space_group": "Cc", "property": "refractive index and optical absorption", "method": {"name": "r²SCAN by independent particles, moved to HSE06's gap, without excitons, local fields, phonons or spin–orbit coupling", "program": "dft", "known_error": "In our tests on 54 crystals with direct gaps over 1.2 eV, it missed the refractive index measured below the gap by 3% on average, while Abbe numbers were about a quarter too high, and absorption near the edge was often only half the measured."}, "notes": ["The remaining notes are on the crystal's structure and ground state.", "The gap in r²SCAN is typically 20 to 30% too narrow, by our tests."], "structure": {"cell": {"a": 11.107, "b": 6.164, "c": 11.318, "beta": 113.04}, "sites": [["Na", "4a", 0, 0.1167, 0], ["Na", "4a", 0.0401, 0.375, 0.2988], ["Na", "4a", 0.2167, 0.3005, 0.6282], ["Na", "4a", 0.3385, 0.1199, 0.9729], ["Cd", "4a", 0.2841, 0.2344, 0.2352], ["H", "4a", 0.0241, 0.2348, 0.4734], ["H", "4a", 0.201, 0.0012, 0.764], ["H", "4a", 0.2137, 0.291, 0.0628], ["H", "4a", 0.2429, 0.4785, 0.3073], ["H", "4a", 0.3954, 0.1899, 0.5972], ["H", "4a", 0.4588, 0.21, 0.3064]], "relaxed_in": "r²SCAN", "starting_structure": "a calculated one from the Alexandria database"}, "values": {"refractive_index_at_long_wavelengths": 1.66, "electronic_permittivity": 2.75, "refractive_index_at_589_nm": 1.71, "refractive_index_at_589_nm_by_polarisation": {"at 20° from a": 1.69, "at 43° from c": 1.71, "along b": 1.71}, "birefringence_at_long_wavelengths": 0.018, "birefringence_at_589_nm": 0.02, "abbe_number": 20, "onset_of_direct_absorption_at_1_per_μm_eV": 5.34, "onset_above_band_gap_eV": 0.2, "onset_of_direct_absorption_at_10_per_μm_eV": 5.5, "direct_absorption_at_589_nm_per_μm": 0, "efficiency_of_an_ideal_solar_cell_0.5_μm_thick_by_direct_absorption_percent": 0.0}, "ground_state": {"method": "r²SCAN", "program": "dft", "energy_above_hull_meV_per_atom": 43, "magnetic_order": "none"}, "notes_on_the_results": {"notes": ["Every transition is moved up by 0.70 eV, which makes the least direct gap 5.28 eV, as in HSE06. The band gap in HSE06 is 5.13 eV, and without phonons nothing is absorbed between the two.", "The transition across r²SCAN's least direct gap, at Γ, is weak: its Kane energy 2|p|²/m is 0.04 eV, as a mean over polarisations. The first transition at that point whose mean Kane energy is 1 eV or more lies 0.46 eV higher.", "The polarisations' onsets lie close together: their spread, from where one reaches 1 per μm to where all do, is 0.05 eV.", "Up to 12 eV, the mean ε₂, smoothed by 0.1 eV, has a peak of 8.1 at 6.4 eV.", "The onsets share the error of HSE06's gap. In our tests on crystals other than halides to which it gave 4 to 6 eV, HSE06 missed 14 measured band gaps by 0.4 eV on average, nearly always too narrow, and 28 edges of absorption by as much, either way."]}, "run_times": {"this_property": ["HSE06 single point with band energies (22 atoms, 15 k-points, bands at 7 k-points): 27 s on 16 vCPUs (Intel Xeon).", "r²SCAN single point with independent-particle optics (22 atoms, 64 k-points, 135 bands, k·p interpolation between the k-points): 2.0 min on 4 vCPUs (Intel Xeon).", "r²SCAN single point with independent-particle optics (22 atoms, 64 k-points, 1 k-point for the optics, 45 empty bands): 44 s on 4 vCPUs (Intel Xeon).", "Together these used 18 vCPU-minutes."]}}